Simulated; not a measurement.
{"material": "amorphous SiO₂/largely crystalline HfO₂ with an oxide layer of 75% Sc and 25% Ta", "family": "dipole layers between amorphous silica and largely crystalline hafnia", "design": {"dopant": "Ta", "codopant": "Sc", "share": 75}, "added_cations_1e14_per_cm2": {"Sc": 5.44, "Ta": 1.81}, "method": "Learned potentials made this structure. NEP89 quenched the two films, and PET-MAD relaxed them, and then, with every mass set to 25 u, melted the middle of the stack at 5000 K, held it at 3200 K for 4.5 ps, cooled it to 1400 K in 9 ps and then to 100 K, and relaxed it. r²SCAN at 500 eV (PAW, Γ point, dipole correction) then relaxed it for up to 12 steps, towards 0.12 eV/Å. Atoms tagged 0 stayed where the potentials put them, and those tagged 2 moved as one body. The undoped stacks' and crystalline oxides' values were calculated beforehand in the DFT code, with the same PAW files. A threshold shift is the vacuum step of a blank, which is the same stack with a layer of HfO₂, less this stack's.", "check_against_measurements": "This method missed its check: for six elements, differences between mean shifts were 0.32 V off, where 0.25 was allowed and predicting no change gives 0.44. That supports a large change's direction, and not its size. The other quantities are unchecked. Measured with Sc alone, in other stacks: −0.05 V for a whole film of its oxide, with fixed charge taken out (Adachi et al., ECS Transactions 11(4), 157, 2007).", "limits": "There is no silicon channel, gate metal or fixed charge, and the layer was put at the interface by hand. The potentials have no explicit long-range electrostatics. PET-MAD's energies favour large dipoles more than r²SCAN's do, so it probably exaggerates differences between layers. The slab's free faces can set its gap. The melt's height is fixed by an assumed volume for each oxide, which the added thickness mostly repeats.", "note": "This is one small glass. Its step scatters from glass to glass by 0.6 to 1.2 V, depending on the layer, so only the mean of many is a prediction. A state's shares are as the DFT code divides it among the atoms, and another division would give other shares.", "zero_of_the_shifts": "The blank only adds HfO₂ to HfO₂, which should shift nothing, yet its vacuum step lies 0.26 ± 0.05 V from that of the stack with no layer, for an unknown cause. So the zero of these shifts is unsure by about that much, and those from the blank were mostly more negative than the measured ones. This layer's mean shift is negative from the blank and positive from the stack with no layer, so the calculation doesn't show which way it moves a threshold.", "threshold_shift_of_all_cells_V": {"mean": -0.131, "standard_error": 0.081, "cells": 126, "mean_from_the_stack_with_no_layer": 0.129}, "r2SCAN": {"vacuum_step_hafnia_less_silica_eV": -2.378, "slab_gap_eV": 3.314, "highest_filled_state_shares": {"O": 0.93, "Si": 0.02, "Hf": 0.01, "Sc": 0.04, "Ta": 0.0}, "lowest_empty_state_shares": {"O": 0.39, "Si": 0.0, "Hf": 0.19, "Sc": 0.01, "Ta": 0.41}, "threshold_shift_V": 1.63, "largest_force_left_eV_per_angstrom": 0.11, "dopants": {"Sc": {"effective_coordination_number": 5.06, "oxygen_bond_angstrom": 2.097, "share_of_its_oxygens_on_Si": 0.42, "share_of_its_oxygens_on_Hf": 0.46}, "Ta": {"effective_coordination_number": 5.01, "oxygen_bond_angstrom": 1.948, "share_of_its_oxygens_on_Si": 0.0, "share_of_its_oxygens_on_Hf": 0.73}}, "Si_O_Si_bridges": 43, "oxygens_on_one_Si": 10, "O_O_bonds": 0}, "structure_from_the_learned_potentials": {"cell_angstrom": [10.5, 10.5, 29.0], "elements": "O Si Si O Si Si O O O O O O O O Si Si O Si O O Si O Si O O O O O O O O O Si Si Si Si O Si O O O O O O O O O Si Si Si O O Si O Si Si Si O O Si O Si O O O O O O O O Si O O O O Hf O Hf Hf O O Hf O O Hf O O O O O O O O O Hf O O O O Hf Hf O Hf Hf Hf O O Hf O Hf O O Hf Hf Hf O Hf O Hf Hf O Hf O O O O O O O O O O O O Hf O O Hf O O Hf Hf O O Sc O O Sc O Ta O O O Sc O O O O Sc Ta O O O Sc Sc O", "tags": "0011110101001001111010101000011110000011100111111000010001011110000010012121122121112112222211121212122112222122222112121111111221211112222112121111111111111111111111", "positions_angstrom": [[3.792, 8.636, 7.7], [7.759, 6.128, 5.967], [0.147, 1.419, 9.427], [5.56, 9.485, 12.335], [0.213, 8.708, 9.044], [2.025, 9.448, 11.17], [2.529, 9.743, 5.771], [4.172, 5.171, 9.916], [0.84, 8.974, 7.574], [9.677, 7.422, 9.004], [9.82, 1.981, 8.102], [0.315, 0.647, 6.082], [1.378, 8.373, 10.109], [5.934, 2.507, 5.676], [5.158, 8.145, 8.441], [6.04, 0.532, 12.072], [8.358, 3.507, 11.972], [3.035, 1.133, 9.206], [4.949, 1.618, 12.638], [5.305, 6.587, 8.059], [2.487, 5.229, 16.552], [7.894, 6.068, 7.578], [4.96, 5.334, 11.351], [7.062, 10.428, 5.631], [6.74, 3.019, 9.742], [6.581, 5.103, 5.519], [7.075, 1.338, 7.829], [5.059, 8.904, 5.393], [7.426, 7.683, 5.558], [5.058, 8.387, 10.012], [3.131, 8.62, 11.999], [6.197, 0.649, 10.432], [7.607, 4.09, 10.607], [0.003, 4.905, 6.106], [1.467, 10.311, 6.855], [2.9, 5.617, 5.9], [6.392, 8.9, 7.698], [5.436, 4.038, 5.984], [4.363, 4.184, 12.28], [7.673, 4.248, 16.389], [9.778, 1.946, 10.676], [0.161, 3.307, 5.952], [8.515, 2.015, 5.78], [6.552, 5.175, 11.122], [0.855, 10.072, 12.053], [1.692, 2.014, 9.82], [4.868, 6.797, 12.04], [9.891, 2.776, 12.062], [6.14, 1.612, 9.126], [7.073, 1.446, 6.21], [10.377, 5.223, 7.705], [4.625, 1.343, 8.408], [3.629, 8.592, 6.064], [8.749, 4.89, 9.766], [6.535, 8.962, 6.059], [9.963, 1.967, 6.482], [4.356, 5.309, 8.324], [0.67, 3.625, 12.421], [9.2, 5.596, 5.384], [4.488, 3.01, 13.409], [3.065, 10.46, 10.31], [4.67, 8.342, 11.601], [10.286, 10.277, 9.435], [1.372, 5.433, 5.432], [4.016, 4.548, 5.313], [2.956, 5.472, 7.525], [5.168, 4.098, 7.599], [2.117, 0.875, 7.929], [0.456, 1.813, 16.081], [3.246, 7.139, 5.492], [9.157, 5.873, 8.557], [9.76, 1.689, 13.307], [4.279, 7.499, 23.687], [6.138, 9.612, 18.253], [0.782, 10.314, 23.642], [6.169, 0.439, 19.778], [7.644, 9.029, 16.292], [0.781, 3.694, 22.152], [4.282, 8.945, 22.165], [9.722, 4.217, 17.941], [6.033, 5.109, 21.671], [2.458, 5.276, 19.559], [7.699, 6.515, 19.67], [9.716, 6.898, 15.166], [4.28, 3.693, 22.155], [9.414, 3.777, 14.546], [0.744, 1.272, 19.764], [6.033, 10.359, 21.681], [0.78, 5.059, 23.627], [7.778, 10.313, 23.642], [7.783, 5.06, 23.627], [2.531, 5.108, 21.671], [9.508, 6.955, 17.995], [7.857, 1.337, 20.141], [2.493, 0.173, 19.551], [7.778, 2.255, 23.683], [9.836, 9.58, 17.87], [7.778, 7.5, 23.686], [9.263, 1.637, 18.047], [6.03, 6.355, 23.257], [7.804, 8.083, 18.277], [4.279, 2.253, 23.685], [0.781, 8.947, 22.168], [9.548, 0.452, 16.229], [7.788, 3.111, 18.026], [2.531, 2.579, 21.87], [9.531, 7.832, 21.876], [7.781, 8.946, 22.166], [9.529, 10.359, 21.686], [5.848, 5.475, 19.472], [6.03, 7.832, 21.874], [2.53, 10.36, 21.683], [9.53, 6.354, 23.257], [9.529, 1.112, 23.266], [2.53, 6.355, 23.257], [0.752, 9.244, 20.032], [9.52, 5.448, 19.553], [0.781, 2.256, 23.682], [9.514, 0.268, 19.645], [6.03, 1.108, 23.264], [4.334, 1.332, 19.686], [0.77, 8.0, 18.401], [2.558, 9.048, 18.188], [4.354, 9.28, 19.959], [0.831, 4.003, 19.954], [5.706, 4.19, 17.92], [7.748, 4.054, 19.818], [9.53, 2.58, 21.872], [4.285, 10.311, 23.639], [8.366, 8.476, 12.948], [4.282, 5.059, 23.628], [4.05, 6.634, 19.308], [0.791, 6.575, 19.837], [4.592, 1.526, 16.336], [6.004, 0.196, 16.45], [9.531, 5.108, 21.67], [6.029, 2.58, 21.871], [7.779, 3.694, 22.153], [2.531, 7.834, 21.875], [4.206, 4.102, 20.019], [4.256, 2.548, 18.016], [2.53, 1.11, 23.265], [7.939, 9.227, 19.954], [0.781, 7.5, 23.686], [0.744, 2.606, 18.14], [6.944, 6.629, 14.929], [9.73, 9.696, 14.738], [5.916, 5.099, 15.695], [4.611, 9.1, 16.485], [8.288, 7.947, 14.709], [3.072, 2.879, 14.145], [1.967, 6.449, 17.551], [2.482, 1.523, 18.055], [7.85, 2.618, 14.092], [5.838, 3.486, 14.316], [6.008, 7.07, 17.931], [7.715, 1.254, 15.717], [3.932, 5.465, 15.935], [9.601, 5.057, 15.933], [4.478, 8.361, 18.199], [1.238, 4.694, 15.673], [2.656, 4.066, 17.801], [7.425, 0.814, 12.858], [9.499, 10.186, 12.803], [1.068, 3.051, 14.32], [6.338, 1.618, 18.037]]}, "structure_after_r2SCAN": {"cell_angstrom": [10.5, 10.5, 29.0], "elements": "O Si Si O Si Si O O O O O O O O Si Si O Si O O Si O Si O O O O O O O O O Si Si Si Si O Si O O O O O O O O O Si Si Si O O Si O Si Si Si O O Si O Si O O O O O O O O Si O O O O Hf O Hf Hf O O Hf O O Hf O O O O O O O O O Hf O O O O Hf Hf O Hf Hf Hf O O Hf O Hf O O Hf Hf Hf O Hf O Hf Hf O Hf O O O O O O O O O O O O Hf O O Hf O O Hf Hf O O Sc O O Sc O Ta O O O Sc O O O O Sc Ta O O O Sc Sc O", "tags": "0011110101001001111010101000011110000011100111111000010001011110000010012121122121112112222211121212122112222122222112121111111221211112222112121111111111111111111111", "positions_angstrom": [[3.792, 8.636, 7.7], [7.759, 6.128, 5.967], [0.17, 1.383, 9.397], [5.608, 9.451, 12.336], [0.23, 8.682, 9.041], [2.098, 9.426, 11.123], [2.529, 9.743, 5.771], [4.175, 5.168, 9.914], [0.84, 8.974, 7.574], [9.682, 7.409, 9.024], [9.82, 1.981, 8.102], [0.315, 0.647, 6.082], [1.419, 8.354, 10.083], [5.934, 2.507, 5.676], [5.158, 8.145, 8.441], [6.095, 0.48, 11.996], [8.406, 3.492, 11.916], [3.052, 1.121, 9.195], [5.03, 1.585, 12.564], [5.305, 6.587, 8.059], [2.627, 5.213, 16.285], [7.894, 6.068, 7.578], [4.981, 5.322, 11.329], [7.062, 10.428, 5.631], [6.719, 2.983, 9.772], [6.581, 5.103, 5.519], [7.075, 1.338, 7.829], [5.059, 8.904, 5.393], [7.426, 7.683, 5.558], [5.08, 8.362, 10.016], [3.172, 8.602, 11.994], [6.221, 0.57, 10.366], [7.61, 4.074, 10.576], [0.003, 4.905, 6.106], [1.467, 10.311, 6.855], [2.9, 5.617, 5.9], [6.392, 8.9, 7.698], [5.436, 4.038, 5.984], [4.403, 4.15, 12.238], [7.806, 4.322, 16.196], [9.768, 1.879, 10.638], [0.161, 3.307, 5.952], [8.515, 2.015, 5.78], [6.574, 5.17, 11.1], [0.954, 10.121, 11.979], [1.706, 1.971, 9.84], [4.894, 6.768, 12.049], [9.944, 2.767, 11.971], [6.138, 1.591, 9.111], [7.073, 1.446, 6.21], [10.377, 5.223, 7.705], [4.625, 1.343, 8.408], [3.629, 8.592, 6.064], [8.755, 4.854, 9.737], [6.535, 8.962, 6.059], [9.963, 1.967, 6.482], [4.356, 5.309, 8.324], [0.747, 3.596, 12.266], [9.2, 5.596, 5.384], [4.579, 2.97, 13.343], [3.133, 10.42, 10.258], [4.706, 8.31, 11.601], [10.28, 10.244, 9.44], [1.372, 5.433, 5.432], [4.016, 4.548, 5.313], [2.956, 5.472, 7.525], [5.168, 4.098, 7.599], [2.117, 0.875, 7.929], [0.648, 1.75, 15.833], [3.246, 7.139, 5.492], [9.157, 5.873, 8.557], [9.834, 1.667, 13.204], [4.436, 7.566, 23.394], [6.276, 9.585, 17.964], [0.939, 10.38, 23.349], [6.332, 0.447, 19.466], [7.778, 8.961, 16.02], [0.938, 3.76, 21.859], [4.439, 9.012, 21.872], [9.868, 4.195, 17.69], [6.19, 5.175, 21.378], [2.614, 5.286, 19.271], [7.859, 6.532, 19.372], [9.858, 6.872, 14.808], [4.437, 3.759, 21.862], [9.524, 3.726, 14.412], [0.898, 1.301, 19.459], [6.19, 10.425, 21.388], [0.937, 5.126, 23.334], [7.936, 10.379, 23.349], [7.94, 5.126, 23.334], [2.688, 5.174, 21.378], [9.674, 6.947, 17.691], [8.014, 1.367, 19.827], [2.652, 0.193, 19.252], [7.935, 2.322, 23.39], [10.02, 9.583, 17.556], [7.935, 7.566, 23.393], [9.412, 1.627, 17.738], [6.187, 6.422, 22.964], [7.95, 8.068, 17.975], [4.436, 2.32, 23.392], [0.938, 9.013, 21.875], [9.71, 0.43, 15.931], [7.934, 3.107, 17.772], [2.689, 2.645, 21.577], [9.688, 7.899, 21.583], [7.938, 9.013, 21.873], [9.687, 10.426, 21.393], [5.998, 5.471, 19.18], [6.187, 7.899, 21.581], [2.687, 10.426, 21.39], [9.687, 6.42, 22.964], [9.686, 1.178, 22.973], [2.687, 6.421, 22.964], [0.902, 9.276, 19.741], [9.688, 5.466, 19.258], [0.938, 2.322, 23.389], [9.673, 0.286, 19.337], [6.187, 1.174, 22.971], [4.492, 1.348, 19.371], [0.933, 8.007, 18.117], [2.718, 9.051, 17.916], [4.516, 9.301, 19.674], [0.988, 4.042, 19.677], [5.832, 4.166, 17.658], [7.889, 4.078, 19.555], [9.687, 2.647, 21.579], [4.442, 10.378, 23.346], [8.482, 8.46, 12.607], [4.439, 5.125, 23.335], [4.205, 6.647, 19.025], [0.946, 6.61, 19.56], [4.736, 1.424, 16.035], [6.164, 0.127, 16.146], [9.688, 5.174, 21.377], [6.186, 2.646, 21.578], [7.936, 3.761, 21.86], [2.688, 7.9, 21.582], [4.36, 4.152, 19.764], [4.418, 2.507, 17.665], [2.688, 1.176, 22.972], [8.093, 9.261, 19.639], [0.938, 7.566, 23.393], [0.894, 2.594, 17.823], [7.08, 6.639, 14.639], [9.763, 9.657, 14.448], [6.054, 5.161, 15.486], [4.776, 9.018, 16.19], [8.444, 7.936, 14.375], [3.176, 2.817, 14.09], [2.114, 6.434, 17.288], [2.636, 1.51, 17.748], [7.93, 2.607, 13.941], [5.941, 3.454, 14.21], [6.162, 7.033, 17.639], [7.858, 1.216, 15.498], [4.058, 5.474, 15.651], [9.724, 5.087, 15.703], [4.63, 8.346, 17.918], [1.348, 4.669, 15.464], [2.832, 4.058, 17.524], [7.501, 0.777, 12.729], [9.54, 10.211, 12.503], [1.176, 3.008, 14.144], [6.488, 1.606, 17.73]]}, "run_times": ["melt and quench of 2 cells with the learned potential PET-MAD, 64 runs (166 atoms): 2,144 to 5,477 s each on 4 vCPUs (AMD EPYC, Intel Xeon).", "r²SCAN relaxation, 127 runs (166 atoms): 121 to 1,001 s each on 16 vCPUs (AMD EPYC, Intel Xeon).", "HSE06 single point, 4 runs (166 atoms): 422 to 528 s each on 16 vCPUs (AMD EPYC)."]}